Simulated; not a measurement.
{"formula": "Co2ZnAl", "space_group": "P4/mmm", "property": "relaxed structure and formation energy", "method": {"name": "r²SCAN", "program": "dft", "known_error": "On magnetic metals in our tests, it missed measured formation enthalpies by 0.08 eV per atom and volumes by 2% on average. Its competing phases and elements may have used any of our builds. Put on one zero, their energies agreed within 0.13 meV per atom in nine of ten, but about one magnetic run in fifty ended in another state."}, "notes": ["A learned potential took the relaxation's first steps, and DFT finished it. No distortion of lower symmetry was looked for, except any that an order of spins or orbitals brings, so the crystal may be unstable against one.", "The hull is built from a list of measured and predicted phases of these elements, in the same method. Most of those were relaxed by a learned potential and then loosely by DFT, which in a few left the potential's cell as it was.", "In our tests the cohesive energies of 22 transition metals missed by 0.4 eV per atom on average, and a compound carries its elements' errors in proportion.", "The states at the Fermi level are averaged over about 0.1 eV.", "The formation energy is relative to ferromagnetic fcc Co (lower in r²SCAN than its usual form), hcp Zn and fcc Al.", "r²SCAN puts the magnetic metals Cr, Fe and Co too low in energy beside many of their compounds, so one that has been made can seem unstable, most of all where that element is among its competing phases. In our tests, the formation energies of CoSb, Co₂P, Zr₂Co, HfCo₂, FeGe, FeSi and Cr₃Si lay about 0.1 to 0.2 eV per atom above measured ones, but those of Pt's alloys with Cr or Fe (CrPt₃, FePt, FePt₃ and Fe₃Pt) lay about as far below.", "r²SCAN can give a metal moments that are too large, or that the real one lacks, and can choose the wrong order."], "caution": "Some of these results are doubtful; see the notes after them.", "structure": {"cell": {"a": 4.069, "c": 2.808}, "sites": [["Co", "2e", 0, 0.5, 0.5], ["Zn", "1a", 0, 0, 0], ["Al", "1c", 0.5, 0.5, 0]], "relaxed_in": "r²SCAN", "before_relaxation": {"source": "a calculated one from the Alexandria database", "space_group": "P4/mmm", "cell": {"a": 4.043, "c": 2.87}, "sites": [["Co", "2e", 0, 0.5, 0.5], ["Zn", "1a", 0, 0, 0], ["Al", "1c", 0.5, 0.5, 0]]}}, "values": {"formation_energy_eV_per_atom": -0.196, "energy_above_hull_meV_per_atom": 102, "cohesive_energy_eV_per_atom": 3.83, "band_gap_eV": 0.0, "states_at_fermi_level_per_eV_per_atom": 0.54, "unenhanced_sommerfeld_coefficient_mJ_per_K2_per_mol_of_atoms": 1.28, "density_g_per_cm3": 7.51, "volume_Å3_per_atom": 11.63, "magnetic_order": "antiferromagnetic", "kind_of_order_is_decided_in_this_method": true, "net_moment_μB_per_formula_unit": 0.0, "dimensions_of_bonding": 3, "is_polar": false, "nearest_neighbours_Å": {"Co–Al": 2.47, "Co–Zn": 2.47}, "neighbours": {"Co": "4 Zn at 2.47 Å, 4 Al at 2.47 Å and 6 Co (2 at 2.81 and 4 at 2.88 Å)", "Zn": "8 Co at 2.47 Å, 2 Zn at 2.81 Å and 4 Al at 2.88 Å", "Al": "8 Co at 2.47 Å, 2 Al at 2.81 Å and 4 Zn at 2.88 Å"}, "lowest_mixture_of_other_formulas": [{"formula": "CoAl", "space_group": "Pm-3m", "share_of_atoms": 0.5, "formation_energy_eV_per_atom": -0.537, "structure_is_from": "the Materials Project"}, {"formula": "Co2Zn3", "space_group": "P4_132", "share_of_atoms": 0.417, "formation_energy_eV_per_atom": -0.069, "structure_is_from": "our own calculations"}, {"formula": "Co", "share_of_atoms": 0.083}], "energy_above_that_mixture_meV_per_atom": 102}, "notes_on_the_results": {"notes": ["Another structure of this formula, one built by analogy with a form of Rh₂ZnAl, in space group Fm-3m, lies 6 meV per atom below the crystal. That structure has a formation energy of −0.202 eV per atom and 11.5 Å³ per atom, and is listed with 4 atoms in its primitive cell. On its own mesh of k-points, that structure's gap is zero in r²SCAN.", "In its magnetic order, a distortion strains the crystal by up to 2.6%, which is averaged out in the structure that is given."]}, "run_times": {"relaxation_and_ground_state": ["The learned potential PET-OMat, first guess at the structure, which DFT may not use (4 atoms): 6 s on 4 vCPUs (AMD EPYC).", "r²SCAN single point, 18 runs: from 8 s (4 atoms, 180 k-points, spin-polarised) to 46 s (16 atoms, 224 k-points, spin-polarised, light settings) on 4 vCPUs (Intel Xeon), summing to 6.3 min.", "r²SCAN single point, 2 runs (spin-polarised): 21 s (8 atoms, 2,304 k-points) and 24 s (16 atoms, 320 k-points, light settings) on 16 vCPUs (Intel Xeon).", "r²SCAN relaxation (4 atoms, 784 k-points, spin-polarised, 8 steps): 25 s on 4 vCPUs (Intel Xeon).", "r²SCAN relaxation, 4 runs (spin-polarised): from 6 s (4 atoms, 784 k-points, 6 steps) to 30 s (4 atoms, 4,608 k-points, 6 steps) on 16 vCPUs, summing to 77 s.", "r²SCAN single point with band energies (8 atoms, 2,304 k-points, bands at 371 k-points, spin-polarised): 29 s on 16 vCPUs (Intel Xeon).", "Together these used 67 vCPU-minutes."]}}